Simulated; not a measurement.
{"formula": "La4GeSb", "space_group": "P2_1/m", "property": "relaxed structure and formation energy", "method": {"name": "r²SCAN", "program": "dft", "known_error": "On alloys and other crystals with few anions or none in our tests, it missed measured formation enthalpies by 0.05 eV per atom and volumes by 1.5% on average. Its competing phases and elements may have used any of our builds. Put on one zero, their energies agreed within 0.13 meV per atom in nine of ten, but about one magnetic run in fifty ended in another state."}, "notes": ["The values with spin–orbit coupling rest on a further run, with no atom moved and the spins started along c. All the others leave it out.", "The hull is built from a list of measured and predicted phases of these elements, in the same method. Most of those were relaxed by a learned potential and then loosely by DFT, which in a few left the potential's cell as it was.", "The states at the Fermi level are averaged over about 0.1 eV.", "A label such as La1 counts that element's sites, in the structure's order.", "The formation energy is relative to double hcp La, diamond Ge and rhombohedral Sb.", "Our list of phases has no other structure of this formula, so none was compared."], "caution": "Some of these results are doubtful; see the notes after them.", "structure": {"cell": {"a": 7.1, "b": 6.565, "c": 8.989, "beta": 108.5}, "sites": [["La", "2e", 0.0758, 0.25, 0.3903], ["La", "2e", 0.1067, 0.25, 0.907], ["La", "4f", 0.5016, 0.5009, 0.7139], ["Ge", "2e", 0.7935, 0.25, 0.58], ["Sb", "2e", 0.726, 0.25, 0.0523]], "relaxed_in": "r²SCAN", "before_relaxation": {"source": "a calculated one from the Alexandria database", "space_group": "P2_1/m", "cell": {"a": 6.703, "b": 6.695, "c": 9.208, "beta": 109.69}, "sites": [["La", "2e", 0.079, 0.25, 0.3881], ["La", "2e", 0.1176, 0.25, 0.9094], ["La", "4f", 0.4953, 0.5025, 0.7153], ["Ge", "2e", 0.7899, 0.25, 0.5807], ["Sb", "2e", 0.7172, 0.25, 0.0469]]}}, "values": {"formation_energy_eV_per_atom": -0.856, "energy_above_hull_meV_per_atom": 72, "cohesive_energy_eV_per_atom": 4.55, "band_gap_eV": 0.0, "states_at_fermi_level_per_eV_per_atom": 0.69, "unenhanced_sommerfeld_coefficient_mJ_per_K2_per_mol_of_atoms": 1.62, "density_g_per_cm3": 6.27, "volume_Å3_per_atom": 33.12, "magnetic_order": "antiferromagnetic", "kind_of_order_is_decided_in_this_method": false, "net_moment_μB_per_formula_unit": 0.0, "formation_energy_with_spin_orbit_eV_per_atom": -0.857, "band_gap_with_spin_orbit_eV": 0.0, "states_at_fermi_level_with_spin_orbit_per_eV_per_atom": 0.69, "dimensions_of_bonding": 3, "is_polar": false, "nearest_neighbours_Å": {"La–Ge": 3.02, "La–Sb": 3.26}, "neighbours": {"La1": "3 Ge (1 at 3.02 and 2 at 3.40 Å), 1 Sb at 3.26 Å and 4 La (2 at 3.79 and 2 at 3.84 Å)", "La2": "1 Ge at 3.07 Å, 4 Sb (1 at 3.35, 2 at 3.47 and 1 at 4.17 Å) and 8 La at 4.00 to 4.18 Å", "La3": "2 Ge at 3.17 and 3.25 Å, 7 La (2 at 3.27 to 3.29 and 5 at 3.79 to 4.08 Å) and 2 Sb at 3.38 and 3.44 Å", "Ge": "8 La at 3.02 to 3.40 Å", "Sb": "9 La (8 at 3.26 to 3.47 and 1 at 4.17 Å)"}, "lowest_mixture_of_other_formulas": [{"formula": "La7Ge3", "space_group": "P6_3mc", "share_of_atoms": 0.417, "formation_energy_eV_per_atom": -0.696, "structure_is_from": "Alexandria"}, {"formula": "La5GeSb2", "space_group": "Pnma", "share_of_atoms": 0.333, "formation_energy_eV_per_atom": -1.101, "structure_is_by_analogy": true}, {"formula": "La2Sb", "space_group": "I4/mmm", "share_of_atoms": 0.25, "formation_energy_eV_per_atom": -1.083, "structure_is_from": "the Materials Project"}], "energy_above_that_mixture_meV_per_atom": 72}, "notes_on_the_results": {"notes": ["DFT reaches this structure both by itself and after a learned potential has taken the relaxation's first steps. No distortion of lower symmetry was looked for, except any that an order of spins or orbitals brings, so the crystal may be unstable against one.", "The magnetic order is undecided, since the lowest states are too close to rank with confidence. DFT often gives a metal weak moments that the real one lacks, so this one's may not be real."]}, "run_times": {"relaxation_and_ground_state": ["The learned potential PET-MAD, first guess at the structure, which DFT may not use (12 atoms): 10 s on 4 vCPUs (Intel Xeon).", "r²SCAN single point, 2 runs (12 atoms, 24 k-points, spin-polarised): 26 to 49 s each on 4 vCPUs.", "r²SCAN single point, 26 runs: from 12 s (12 atoms, 120 k-points, light settings) to 3.0 min (24 atoms, 120 k-points, spin-polarised) on 16 vCPUs (AMD EPYC), summing to 27 min.", "r²SCAN relaxation, 4 runs (spin-polarised): from 70 s (12 atoms, 36 k-points, 8 steps) to 2.9 min (24 atoms, 120 k-points, 5 steps) on 16 vCPUs (AMD EPYC), summing to 7.9 min.", "r²SCAN single point with band energies (24 atoms, 120 k-points, bands at 106 k-points, spin-polarised): 5.5 min on 16 vCPUs (Intel Xeon).", "r²SCAN single point with density of states (24 atoms, 24 k-points, 192-point k-mesh for the density of states, spin-polarised): 1.9 min on 16 vCPUs (AMD EPYC).", "r²SCAN+SOC single point with density of states (24 atoms, 24 k-points, 192-point k-mesh for the density of states): 8.1 min on 16 vCPUs (AMD EPYC).", "Together these used 13 vCPU-hours."]}}